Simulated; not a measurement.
{"material": "amorphous La₀.₆Hf₀.₄O₁.₇ on Si₃Ge", "family": "amorphous insulators on silicon, germanium and other cubic channels", "design": {"channel": "Si3Ge", "host": "La", "guest": "Hf", "share": 0.4, "nitrogen": 0}, "what": "one periodic stack of amorphous La₀.₆Hf₀.₄O₁.₇ and Si₃Ge(001), with two interfaces", "formula": "Hf16La24Ge24O84Si64", "method": "A stack is periodic, with two abrupt interfaces on Si₃Ge(001), and has no native oxide, interlayer, hydrogen or fixed charge. The insulator has just enough extra anions to take the electrons of the faces' cut bonds. The channel is an unstrained, ordered cell of eight atoms, and not a random alloy. The insulator was melted and quenched between the faces by the learned potential PET-MAD, with every mass set to 25 u, under restraints that keep the channel whole, its back bonds free of anions, the anions apart and the film unpolarised. Then r²SCAN relaxed it for up to about eight steps at one k-point, with the channel's inner planes held, and lined up the two sides by the potentials at their atoms. The insulator's edges are medians over 6 cells of the glass alone, which PET-MAD quenched and r²SCAN relaxed. They are from PBE0 with 1/ε∞ of exact exchange, in one snapshot of PET-MAD's zero-point and 300 K vibrations. The channel's edges are HSE06's at r²SCAN's lattice, with the valence edge raised as spin–orbit coupling raises r²SCAN's. The code is our DFT code, but for the channel's lattice and spin–orbit shift and the glass's ε∞, which are VASP's.", "check_against_measurements": {"summary": "This method failed its check, against internal photoemission from one group on 12 channels and photoemission from seven groups on silicon. Between channels, a change in the insulator's conduction edge over the channel's valence edge was 0.68 eV off (root mean square), where 0.5 was allowed and predicting no change gives 0.70. A change of insulator was 0.69 eV off for electrons, against 0.64, and 0.87 for holes, against 0.92. Without silica, both were about twice as far off as predicting no change. Against internal photoemission, the conduction edges of insulators other than silica lay 0.5 eV too low on silicon, on average, and 0.5 eV too high on germanium. Barriers for holes were 0.7 eV too high on average, and Al₂O₃'s and HfO₂'s on silicon 0.9 to 2.3 eV too high. Nine of the alloy channels weren't compared, SiGe among them. The channel's gap, which the barrier for electrons subtracts, is unchecked, as are the density, the permittivity and the bonds.", "properties": {}}, "caveats": ["The potential feels no long-range field, and it sets where the ions near the interface end up, and so the interface's dipole. Melting eight pairs again in r²SCAN moved their mean barriers by up to 0.7 eV, and the standard errors leave that out.", "A stack has a gap if r²SCAN gives it over 0.3 eV at its one k-point. The others are averaged in, and the mean is unsound if they are the majority.", "By our own rule, a cell is partly crystallised if its cations' strongest Bragg peak is over half a perfect crystal's. Glassy ones have 0.15 to 0.4 of it, and some lie between.", "The hybrid's gaps of these glasses can miss those of real films by about 2 eV either way. Silica's is 9.9 eV against a measured 8.9 (Afanas'ev and Stesmans, 2000)."], "against_photoemission": "This very pair wasn't compared. In the check's AlLaO₃ on Si, the insulator's conduction edge over the channel's valence edge is within 0.1 eV of one group's measured value, and the barrier for holes is 0.36 eV above what follows from that group's gap of the insulator. In the check's LaLuO₃ on Si, the insulator's conduction edge over the channel's valence edge is 0.12 eV below one group's measured value, and the barrier for holes is 0.21 eV above what follows from that group's gap of the insulator. In the check's LaScO₃ on Si, the insulator's conduction edge over the channel's valence edge is 0.18 eV below one group's measured value, and the barrier for holes is within 0.1 eV of what follows from that group's gap of the insulator. This design may miss by another amount.", "this_stack": {"electron_barrier_ev": 1.801, "hole_barrier_ev": 2.952, "r2scan_gap_at_one_k_point_ev": 1.108}, "mean_of_all_stacks": {"electron_barrier_ev": 2.049, "hole_barrier_ev": 2.704, "percent_with_a_gap": 90.0}, "partly_crystallised": false, "strongest_bragg_peak_of_the_cations": 0.313, "mean_atom_of_the_channel_faces": {"bonds_to_insulator_anions": 2.062, "bonds_to_insulator_cations": 0.0, "bonds_along_the_face": 0.0, "share_with_under_four_bonds": 0.0}, "largest_force_left_ev_angstrom": 0.127, "quench_ps": 14.1, "structure_from_learned_potential": {"lattice_angstrom": [[10.99, 0.0, 0.0], [0.0, 10.99, 0.0], [0.0, 0.0, 31.089]], "sites_fractional": [["Si", 0.0442, 0.0359, 0.4502], ["Si", 0.2456, 0.2448, 0.4398], ["Si", 0.9923, 0.4885, 0.4334], ["Si", 0.2746, 0.773, 0.446], ["Si", 0.4737, 0.9867, 0.4473], ["Si", 0.7851, 0.2771, 0.4399], ["Si", 0.5247, 0.5386, 0.4457], ["Si", 0.7431, 0.731, 0.4446], ["Ge", 0.1307, 0.3721, 0.3938], ["Si", 0.3795, 0.1257, 0.3986], ["Ge", 0.1287, 0.8805, 0.4025], ["Si", 0.3821, 0.636, 0.4002], ["Ge", 0.6246, 0.3799, 0.4014], ["Si", 0.8913, 0.1267, 0.4018], ["Ge", 0.6268, 0.8791, 0.4046], ["Si", 0.8763, 0.6316, 0.3959], ["Si", 0.0008, 0.2479, 0.3523], ["Ge", 0.2525, 0.0021, 0.3536], ["Si", 0.0039, 0.7566, 0.3546], ["Ge", 0.2586, 0.5074, 0.3538], ["Si", 0.5016, 0.2523, 0.3549], ["Ge", 0.755, 0.0029, 0.3572], ["Si", 0.5055, 0.7564, 0.3549], ["Ge", 0.751, 0.5027, 0.3528], ["Si", 0.1236, 0.1264, 0.3093], ["Si", 0.3764, 0.3736, 0.3093], ["Si", 0.1236, 0.6264, 0.3093], ["Si", 0.3764, 0.8736, 0.3093], ["Si", 0.6236, 0.1264, 0.3093], ["Si", 0.8764, 0.3736, 0.3093], ["Si", 0.6236, 0.6264, 0.3093], ["Si", 0.8764, 0.8736, 0.3093], ["Si", 0.9986, 0.0014, 0.2661], ["Si", 0.2514, 0.2486, 0.2661], ["Si", 0.9986, 0.5014, 0.2661], ["Si", 0.2514, 0.7486, 0.2661], ["Si", 0.4986, 0.0014, 0.2661], ["Si", 0.7514, 0.2486, 0.2661], ["Si", 0.4986, 0.5014, 0.2661], ["Si", 0.7514, 0.7486, 0.2661], ["Ge", 0.1236, 0.3736, 0.2219], ["Si", 0.3764, 0.1264, 0.2219], ["Ge", 0.1236, 0.8736, 0.2219], ["Si", 0.3764, 0.6264, 0.2219], ["Ge", 0.6236, 0.3736, 0.2219], ["Si", 0.8764, 0.1264, 0.2219], ["Ge", 0.6236, 0.8736, 0.2219], ["Si", 0.8764, 0.6264, 0.2219], ["Si", 0.9986, 0.2486, 0.1768], ["Ge", 0.2514, 0.0014, 0.1768], ["Si", 0.9986, 0.7486, 0.1768], ["Ge", 0.2514, 0.5014, 0.1768], ["Si", 0.4986, 0.2486, 0.1768], ["Ge", 0.7514, 0.0014, 0.1768], ["Si", 0.4986, 0.7486, 0.1768], ["Ge", 0.7514, 0.5014, 0.1768], ["Si", 0.1236, 0.1264, 0.1326], ["Si", 0.3764, 0.3736, 0.1326], ["Si", 0.1236, 0.6264, 0.1326], ["Si", 0.3764, 0.8736, 0.1326], ["Si", 0.6236, 0.1264, 0.1326], ["Si", 0.8764, 0.3736, 0.1326], ["Si", 0.6236, 0.6264, 0.1326], ["Si", 0.8764, 0.8736, 0.1326], ["Si", 0.996, 0.0071, 0.0892], ["Si", 0.2492, 0.2456, 0.089], ["Si", 0.0002, 0.5027, 0.0901], ["Si", 0.258, 0.7413, 0.089], ["Si", 0.5028, 0.9966, 0.088], ["Si", 0.7522, 0.2462, 0.088], ["Si", 0.4997, 0.5034, 0.0871], ["Si", 0.7447, 0.7541, 0.0895], ["Ge", 0.1219, 0.3749, 0.0458], ["Si", 0.3704, 0.1164, 0.0451], ["Ge", 0.1182, 0.8645, 0.0519], ["Si", 0.388, 0.6337, 0.0393], ["Ge", 0.622, 0.3686, 0.0436], ["Si", 0.877, 0.1294, 0.0409], ["Ge", 0.6061, 0.8547, 0.0404], ["Si", 0.8772, 0.6324, 0.0486], ["Si", 0.9792, 0.2837, 0.9987], ["Ge", 0.2463, 0.9626, 0.0015], ["Si", 0.9844, 0.7671, 0.0048], ["Ge", 0.2677, 0.4836, 0.9999], ["Si", 0.4757, 0.2565, 0.0022], ["Ge", 0.7629, 0.9728, 0.0004], ["Si", 0.4536, 0.7571, 0.9762], ["Ge", 0.7695, 0.4934, 0.0043], ["La", 0.1623, 0.134, 0.552], ["O", 0.9864, 0.232, 0.6837], ["O", 0.1309, 0.485, 0.8123], ["O", 0.0978, 0.9966, 0.6156], ["La", 0.0397, 0.6798, 0.7188], ["O", 0.0087, 0.0187, 0.7901], ["O", 0.1783, 0.1823, 0.7551], ["O", 0.693, 0.5609, 0.8606], ["O", 0.7368, 0.3922, 0.7859], ["O", 0.8117, 0.0111, 0.8481], ["O", 0.1624, 0.0185, 0.9569], ["Hf", 0.4562, 0.4786, 0.7066], ["O", 0.7998, 0.1232, 0.7379], ["O", 0.3225, 0.0262, 0.7001], ["La", 0.282, 0.1864, 0.9307], ["O", 0.5438, 0.4372, 0.5849], ["Hf", 0.274, 0.9966, 0.6363], ["O", 0.1435, 0.1493, 0.4625], ["La", 0.5397, 0.2784, 0.5104], ["O", 0.443, 0.6505, 0.9372], ["O", 0.7364, 0.6158, 0.5979], ["O", 0.3389, 0.371, 0.7508], ["O", 0.5356, 0.563, 0.7562], ["Hf", 0.3801, 0.5011, 0.9008], ["O", 0.3823, 0.5677, 0.8416], ["Hf", 0.9854, 0.109, 0.7316], ["O", 0.0098, 0.9524, 0.7002], ["O", 0.3945, 0.1987, 0.5541], ["O", 0.9768, 0.2917, 0.7712], ["O", 0.3757, 0.3586, 0.9846], ["La", 0.0792, 0.3937, 0.892], ["O", 0.4693, 0.049, 0.6278], ["Hf", 0.1433, 0.3723, 0.763], ["O", 0.0788, 0.4597, 0.7143], ["La", 0.6888, 0.7441, 0.9049], ["La", 0.8343, 0.3726, 0.7166], ["O", 0.5038, 0.0532, 0.4925], ["O", 0.9481, 0.8061, 0.5874], ["O", 0.4336, 0.6495, 0.6821], ["La", 0.1995, 0.0492, 0.8247], ["O", 0.6278, 0.4784, 0.6805], ["O", 0.8033, 0.0269, 0.6331], ["O", 0.9549, 0.1928, 0.5686], ["Hf", 0.4824, 0.0112, 0.5611], ["O", 0.4195, 0.0785, 0.7807], ["O", 0.3193, 0.4534, 0.6572], ["La", 0.8325, 0.2184, 0.8232], ["O", 0.0643, 0.9127, 0.8721], ["O", 0.8802, 0.386, 0.9821], ["O", 0.0495, 0.2446, 0.955], ["La", 0.965, 0.0561, 0.9198], ["O", 0.7535, 0.0048, 0.9443], ["Hf", 0.2235, 0.6602, 0.8127], ["O", 0.3275, 0.8405, 0.9731], ["O", 0.8847, 0.4665, 0.6431], ["La", 0.6056, 0.0961, 0.9005], ["O", 0.1453, 0.3614, 0.5594], ["La", 0.6246, 0.9817, 0.7973], ["La", 0.2513, 0.5046, 0.5186], ["Hf", 0.9215, 0.6359, 0.6144], ["O", 0.7685, 0.3523, 0.5684], ["O", 0.473, 0.504, 0.4939], ["O", 0.7411, 0.2409, 0.4871], ["O", 0.8747, 0.773, 0.874], ["La", 0.3775, 0.842, 0.8856], ["O", 0.8861, 0.7534, 0.6678], ["La", 0.4307, 0.2778, 0.6208], ["O", 0.2919, 0.3479, 0.8832], ["O", 0.5393, 0.4063, 0.895], ["O", 0.0838, 0.1736, 0.8713], ["O", 0.8923, 0.8713, 0.9861], ["Hf", 0.9495, 0.921, 0.6393], ["O", 0.7861, 0.8116, 0.7839], ["Hf", 0.05, 0.7359, 0.8993], ["O", 0.2277, 0.5018, 0.9449], ["La", 0.6373, 0.075, 0.6823], ["O", 0.5843, 0.8907, 0.7245], ["O", 0.6216, 0.1826, 0.8282], ["O", 0.2401, 0.1889, 0.63], ["O", 0.5, 0.179, 0.9589], ["O", 0.053, 0.7172, 0.9627], ["O", 0.0548, 0.5284, 0.4785], ["Hf", 0.6993, 0.445, 0.6197], ["O", 0.239, 0.6646, 0.7477], ["Hf", 0.7238, 0.419, 0.9044], ["O", 0.3115, 0.3202, 0.4776], ["O", 0.4916, 0.252, 0.6985], ["Hf", 0.3566, 0.1753, 0.7349], ["O", 0.545, 0.8456, 0.5608], ["O", 0.8874, 0.3874, 0.4504], ["O", 0.3744, 0.8788, 0.4587], ["La", 0.8728, 0.5675, 0.8196], ["O", 0.1055, 0.6124, 0.6421], ["La", 0.6929, 0.6969, 0.7212], ["O", 0.3048, 0.832, 0.8102], ["O", 0.354, 0.0504, 0.8827], ["Hf", 0.2911, 0.6379, 0.6377], ["Hf", 0.9202, 0.8812, 0.8211], ["O", 0.8161, 0.7667, 0.4873], ["O", 0.7501, 0.2403, 0.9089], ["La", 0.0075, 0.7642, 0.5161], ["La", 0.1009, 0.3632, 0.6425], ["O", 0.0248, 0.9798, 0.4975], ["O", 0.5731, 0.8782, 0.8592], ["O", 0.632, 0.1303, 0.5638], ["O", 0.6339, 0.6347, 0.4615], ["O", 0.5469, 0.845, 0.9489], ["La", 0.3706, 0.8279, 0.729], ["O", 0.9859, 0.5778, 0.5584], ["O", 0.0437, 0.7293, 0.8046], ["O", 0.727, 0.5482, 0.952], ["O", 0.7096, 0.2594, 0.6441], ["O", 0.8715, 0.3915, 0.8644], ["La", 0.9416, 0.3845, 0.5302], ["La", 0.5466, 0.4142, 0.8125], ["O", 0.2161, 0.6958, 0.8795], ["O", 0.9931, 0.5758, 0.8846], ["O", 0.3036, 0.976, 0.5714], ["O", 0.2203, 0.7147, 0.4897], ["La", 0.5612, 0.6523, 0.551], ["Hf", 0.7855, 0.1767, 0.5915], ["O", 0.2718, 0.8168, 0.6573], ["O", 0.8599, 0.5836, 0.7404], ["O", 0.3458, 0.6222, 0.5782]]}, "structure_after_r2scan": {"lattice_angstrom": [[10.99, 0.0, 0.0], [0.0, 10.99, 0.0], [0.0, 0.0, 31.089]], "sites_fractional": [["Si", 0.0371, 0.0308, 0.4484], ["Si", 0.2405, 0.24, 0.4391], ["Si", 0.9882, 0.4872, 0.4327], ["Si", 0.2706, 0.7712, 0.4446], ["Si", 0.468, 0.9859, 0.4469], ["Si", 0.7793, 0.2758, 0.439], ["Si", 0.5233, 0.5353, 0.4443], ["Si", 0.7401, 0.7284, 0.4426], ["Ge", 0.1286, 0.3721, 0.3937], ["Si", 0.3763, 0.124, 0.3981], ["Ge", 0.1249, 0.8781, 0.4014], ["Si", 0.3808, 0.635, 0.3995], ["Ge", 0.6201, 0.3768, 0.4007], ["Si", 0.8867, 0.1261, 0.4014], ["Ge", 0.6234, 0.8792, 0.4049], ["Si", 0.8744, 0.6306, 0.3949], ["Si", 0.9993, 0.2466, 0.3521], ["Ge", 0.2506, 0.0005, 0.353], ["Si", 0.002, 0.7546, 0.3536], ["Ge", 0.2578, 0.5064, 0.3533], ["Si", 0.4989, 0.2496, 0.3542], ["Ge", 0.753, 0.0016, 0.3565], ["Si", 0.5047, 0.756, 0.3545], ["Ge", 0.7489, 0.5002, 0.3525], ["Si", 0.1236, 0.1264, 0.3093], ["Si", 0.3764, 0.3736, 0.3093], ["Si", 0.1236, 0.6264, 0.3093], ["Si", 0.3764, 0.8736, 0.3093], ["Si", 0.6236, 0.1264, 0.3093], ["Si", 0.8764, 0.3736, 0.3093], ["Si", 0.6236, 0.6264, 0.3093], ["Si", 0.8764, 0.8736, 0.3093], ["Si", 0.9986, 0.0014, 0.2661], ["Si", 0.2514, 0.2486, 0.2661], ["Si", 0.9986, 0.5014, 0.2661], ["Si", 0.2514, 0.7486, 0.2661], ["Si", 0.4986, 0.0014, 0.2661], ["Si", 0.7514, 0.2486, 0.2661], ["Si", 0.4986, 0.5014, 0.2661], ["Si", 0.7514, 0.7486, 0.2661], ["Ge", 0.1236, 0.3736, 0.2219], ["Si", 0.3764, 0.1264, 0.2219], ["Ge", 0.1236, 0.8736, 0.2219], ["Si", 0.3764, 0.6264, 0.2219], ["Ge", 0.6236, 0.3736, 0.2219], ["Si", 0.8764, 0.1264, 0.2219], ["Ge", 0.6236, 0.8736, 0.2219], ["Si", 0.8764, 0.6264, 0.2219], ["Si", 0.9986, 0.2486, 0.1768], ["Ge", 0.2514, 0.0014, 0.1768], ["Si", 0.9986, 0.7486, 0.1768], ["Ge", 0.2514, 0.5014, 0.1768], ["Si", 0.4986, 0.2486, 0.1768], ["Ge", 0.7514, 0.0014, 0.1768], ["Si", 0.4986, 0.7486, 0.1768], ["Ge", 0.7514, 0.5014, 0.1768], ["Si", 0.1236, 0.1264, 0.1326], ["Si", 0.3764, 0.3736, 0.1326], ["Si", 0.1236, 0.6264, 0.1326], ["Si", 0.3764, 0.8736, 0.1326], ["Si", 0.6236, 0.1264, 0.1326], ["Si", 0.8764, 0.3736, 0.1326], ["Si", 0.6236, 0.6264, 0.1326], ["Si", 0.8764, 0.8736, 0.1326], ["Si", 0.9955, 0.0062, 0.0895], ["Si", 0.2487, 0.2439, 0.0891], ["Si", 0.9991, 0.5017, 0.0899], ["Si", 0.2572, 0.742, 0.089], ["Si", 0.5038, 0.9954, 0.0888], ["Si", 0.7505, 0.2465, 0.0883], ["Si", 0.4996, 0.5032, 0.0863], ["Si", 0.746, 0.754, 0.0902], ["Ge", 0.1162, 0.3682, 0.0462], ["Si", 0.3675, 0.11, 0.0456], ["Ge", 0.1135, 0.8606, 0.052], ["Si", 0.3821, 0.631, 0.038], ["Ge", 0.6183, 0.3645, 0.0431], ["Si", 0.8714, 0.1248, 0.0414], ["Ge", 0.6016, 0.8481, 0.0425], ["Si", 0.8719, 0.6283, 0.048], ["Si", 0.9728, 0.2768, 0.9999], ["Ge", 0.2394, 0.9573, 0.001], ["Si", 0.9785, 0.7639, 0.0048], ["Ge", 0.2575, 0.4778, 0.0002], ["Si", 0.4688, 0.2525, 0.0032], ["Ge", 0.7553, 0.9667, 0.0022], ["Si", 0.4312, 0.74, 0.9736], ["Ge", 0.7645, 0.4874, 0.0036], ["La", 0.1544, 0.1363, 0.5502], ["O", 0.9717, 0.2224, 0.6826], ["O", 0.1093, 0.4781, 0.8099], ["O", 0.0823, 0.9965, 0.6129], ["La", 0.0246, 0.6692, 0.7168], ["O", 0.9928, 0.0103, 0.7896], ["O", 0.1623, 0.1752, 0.7557], ["O", 0.675, 0.5592, 0.8595], ["O", 0.7206, 0.3871, 0.7839], ["O", 0.7982, 0.0035, 0.8488], ["O", 0.1544, 0.018, 0.9577], ["Hf", 0.4265, 0.4962, 0.7069], ["O", 0.7879, 0.1131, 0.738], ["O", 0.2943, 0.0184, 0.6991], ["La", 0.2732, 0.1849, 0.9338], ["O", 0.5247, 0.4251, 0.5838], ["Hf", 0.2569, 0.99, 0.6342], ["O", 0.1376, 0.143, 0.4602], ["La", 0.5408, 0.2818, 0.5157], ["O", 0.4196, 0.6415, 0.9326], ["O", 0.7082, 0.6129, 0.6017], ["O", 0.3274, 0.3617, 0.7478], ["O", 0.5212, 0.5722, 0.7548], ["Hf", 0.3545, 0.4935, 0.8968], ["O", 0.3611, 0.5522, 0.8364], ["Hf", 0.9724, 0.1008, 0.7308], ["O", 0.9999, 0.945, 0.6994], ["O", 0.3894, 0.1967, 0.5564], ["O", 0.9617, 0.2844, 0.7693], ["O", 0.3688, 0.3548, 0.9861], ["La", 0.053, 0.3823, 0.8943], ["O", 0.4525, 0.0369, 0.6273], ["Hf", 0.1283, 0.3653, 0.7613], ["O", 0.0633, 0.4501, 0.7122], ["La", 0.6749, 0.739, 0.9048], ["La", 0.8192, 0.3616, 0.7155], ["O", 0.4959, 0.0531, 0.4923], ["O", 0.938, 0.7997, 0.5876], ["O", 0.4113, 0.6587, 0.679], ["La", 0.1787, 0.0505, 0.826], ["O", 0.5854, 0.4603, 0.6778], ["O", 0.795, 0.0206, 0.6314], ["O", 0.9465, 0.2003, 0.5711], ["Hf", 0.4703, 0.0097, 0.5604], ["O", 0.3955, 0.0574, 0.7804], ["O", 0.2982, 0.4545, 0.6563], ["La", 0.8233, 0.21, 0.8228], ["O", 0.0575, 0.905, 0.872], ["O", 0.8796, 0.3838, 0.9828], ["O", 0.0384, 0.2342, 0.9554], ["La", 0.9494, 0.0468, 0.9209], ["O", 0.7397, 0.996, 0.9456], ["Hf", 0.2074, 0.6499, 0.8106], ["O", 0.313, 0.8344, 0.9698], ["O", 0.8621, 0.4624, 0.6431], ["La", 0.5947, 0.0917, 0.9008], ["O", 0.1323, 0.3641, 0.5575], ["La", 0.6075, 0.9758, 0.7976], ["La", 0.2436, 0.4973, 0.5155], ["Hf", 0.8963, 0.6324, 0.6139], ["O", 0.7468, 0.3476, 0.5675], ["O", 0.4697, 0.5003, 0.4922], ["O", 0.7403, 0.2437, 0.4874], ["O", 0.8647, 0.7695, 0.8752], ["La", 0.3578, 0.8381, 0.8838], ["O", 0.8678, 0.7498, 0.6679], ["La", 0.4165, 0.2708, 0.625], ["O", 0.2642, 0.338, 0.8819], ["O", 0.5153, 0.4011, 0.8913], ["O", 0.0409, 0.1703, 0.868], ["O", 0.8878, 0.8697, 0.9862], ["Hf", 0.9394, 0.9161, 0.6385], ["O", 0.7713, 0.8048, 0.7845], ["Hf", 0.0393, 0.7272, 0.8992], ["O", 0.2123, 0.4879, 0.9453], ["La", 0.6263, 0.0595, 0.6808], ["O", 0.5664, 0.8839, 0.7256], ["O", 0.6075, 0.1735, 0.8271], ["O", 0.2246, 0.1858, 0.6292], ["O", 0.4907, 0.1775, 0.9589], ["O", 0.0455, 0.7131, 0.9623], ["O", 0.0465, 0.526, 0.4787], ["Hf", 0.678, 0.4377, 0.62], ["O", 0.2307, 0.6464, 0.7457], ["Hf", 0.6996, 0.415, 0.9024], ["O", 0.3021, 0.3105, 0.479], ["O", 0.4849, 0.2075, 0.6992], ["Hf", 0.3415, 0.1606, 0.735], ["O", 0.5313, 0.8428, 0.559], ["O", 0.8822, 0.3863, 0.4481], ["O", 0.3695, 0.8771, 0.4582], ["La", 0.8586, 0.5609, 0.8187], ["O", 0.0826, 0.6049, 0.639], ["La", 0.6822, 0.6976, 0.722], ["O", 0.2875, 0.8212, 0.8087], ["O", 0.3353, 0.0472, 0.8834], ["Hf", 0.2672, 0.6355, 0.6352], ["Hf", 0.9061, 0.8742, 0.8213], ["O", 0.8147, 0.7671, 0.4846], ["O", 0.7332, 0.2383, 0.9099], ["La", 0.9993, 0.7612, 0.5163], ["La", 0.0818, 0.3566, 0.6393], ["O", 0.0173, 0.9763, 0.4961], ["O", 0.5568, 0.8736, 0.8611], ["O", 0.6258, 0.1206, 0.5648], ["O", 0.6343, 0.6291, 0.4597], ["O", 0.5392, 0.8231, 0.9539], ["La", 0.3503, 0.8273, 0.729], ["O", 0.9458, 0.5743, 0.5563], ["O", 0.0283, 0.7229, 0.8025], ["O", 0.7149, 0.5371, 0.9509], ["O", 0.6995, 0.2542, 0.6449], ["O", 0.849, 0.3875, 0.8634], ["La", 0.9234, 0.3824, 0.5286], ["La", 0.5314, 0.4101, 0.809], ["O", 0.2041, 0.6807, 0.8783], ["O", 0.9793, 0.5692, 0.8842], ["O", 0.2894, 0.9748, 0.5689], ["O", 0.2134, 0.7111, 0.4875], ["La", 0.5406, 0.6499, 0.5525], ["Hf", 0.7766, 0.174, 0.5925], ["O", 0.2424, 0.8126, 0.6549], ["O", 0.8463, 0.577, 0.7395], ["O", 0.3264, 0.6201, 0.5765]]}, "definitions": "The barrier for holes is the channel's valence edge less the insulator's, and that for electrons is the insulator's conduction edge less the channel's. By our own rule, the glass's valence edge passes over one filled level for every 20 anions, which in oxides usually puts it 0.2 to 0.7 eV under the highest, and with nitrogen can put it further. Its conduction edge passes over up to as many empty levels that are spread over fewer than ten atoms.", "run_times": ["r²SCAN and HSE06 on the channel's crystal in our DFT code (8 atoms): 120 s on 16 vCPUs (Intel Xeon).", "melt, quench and vibrations of the glass with PET-MAD, 6 runs (100 atoms): 1,805 to 3,463 s each on 4 vCPUs (AMD EPYC).", "r²SCAN relaxation of the glass in our DFT code, 6 runs (100 atoms): 272 to 474 s each on 16 vCPUs (AMD EPYC, Intel Xeon).", "levels of the glass in our DFT code, once with HSE06 and twice with dielectric-dependent PBE0, 6 runs (100 atoms): 453 to 999 s each on 16 vCPUs (AMD EPYC, Intel Xeon).", "melt and quench of the insulator on the channel with PET-MAD, 10 runs (212 atoms): 571 to 1,368 s each on 16 vCPUs (AMD EPYC, Intel Xeon).", "r²SCAN relaxation of the stack in our DFT code, 10 runs (212 atoms): 209 to 742 s each on 16 vCPUs (AMD EPYC, Intel Xeon)."]}